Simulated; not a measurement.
{"formula": "Mo7Cr", "space_group": "R-3m", "property": "magnetic ground state among collinear orders", "method": {"name": "r²SCAN", "program": "dft", "known_error": "On metals of V to Ni other than oxides and halides in our tests, it told rightly whether a magnet has a net moment or is an antiferromagnet in 82 of 96, made strong magnets' net moments 14% too large on average, and gave moments to 13 of 22 that have no magnetic order. Its competing phases and elements may have used any of our builds. Put on one zero, their energies agreed within 0.13 meV per atom in nine of ten, but about one magnetic run in fifty ended in another state."}, "notes": ["The moments are spins alone, and a site's is that within a sphere whose radius is about 0.4 of its atom's shortest bond.", "A label such as Mo1 counts that element's sites, in the structure's order.", "r²SCAN puts the magnetic metals Cr, Fe and Co too low in energy beside many of their compounds, so one that has been made can seem unstable, most of all where that element is among its competing phases.", "Plain r²SCAN's moments in the antiferromagnetic metals that we tested were about right where the measured ones are large, but 1 to 2 μB too high where those are about 2 μB or less. Plain r²SCAN also gives moments, small or large, to many metals that have no magnetic order."], "caution": "Some of these results are doubtful; see the notes after them.", "values": {"magnetic_order": "antiferromagnetic", "kind_of_order_is_decided_in_this_method": true, "net_moment_μB_per_formula_unit": 0.0, "site_moments_μB": {"Mo1": [0.35, -0.35], "Mo2": [0.31, -0.31], "Mo3": [0.32, -0.32], "Cr": [1.88, -1.88]}, "list_of_orders": [{"order": "the ground state's order (spins opposed in all of the Cr–Cr pairs at 2.68 Å and all at 5.17 Å)", "energy_meV_per_magnetic_atom": -95}, {"order": "spins opposed in all of the Cr–Cr pairs at 2.68 Å and 1/3 at 5.17 Å (1.2 μB on Cr)", "energy_meV_per_magnetic_atom": -19.6}, {"order": "spins opposed in all of the Cr–Cr pairs at 2.68 Å and 2/3 at 5.17 Å (1.0 μB on Cr)", "energy_meV_per_magnetic_atom": -8.4}, {"order": "no moments", "energy_meV_per_magnetic_atom": 0}]}, "structure": {"cell": {"a": 8.844, "c": 10.837}, "sites": [["Mo", "6c", 0, 0, 0.125], ["Mo", "18h", 0.1665, 0.8335, 0.4582], ["Mo", "18h", 0.1661, 0.8339, 0.7083], ["Cr", "6c", 0, 0, 0.3764]], "relaxed_in": "r²SCAN", "starting_structure": "a calculated one from the Alexandria database"}, "ground_state": {"method": "r²SCAN", "program": "dft", "energy_above_hull_meV_per_atom": 63}, "notes_on_the_results": {"notes": ["By their coarse meshes of k-points, the list's energies can be several meV off.", "Spins are opposed in all of the Cr–Cr pairs at 2.68 Å. The spins form alternating (012) layers, 2.2 Å apart.", "This is the lowest state found from 15 collinear starts. The list's distances and energies, per Cr, are from rougher runs with fewer k-points, on the structure relaxed from parallel spins. With the two compared states relaxed and with the full k-points, this state lies 92 meV per Cr below the state without moments."]}}